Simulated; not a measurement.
{"formula": "ScWCr", "space_group": "Imma", "property": "relaxed structure and formation energy", "method": {"name": "r²SCAN", "program": "dft", "known_error": "On magnetic metals in our tests, it missed measured formation enthalpies by 0.08 eV per atom and volumes by 2% on average. Its competing phases and elements may have used any of our builds. Put on one zero, their energies agreed within 0.13 meV per atom in nine of ten, but about one magnetic run in fifty ended in another state."}, "notes": ["A learned potential took the relaxation's first steps, and DFT finished it. No distortion of lower symmetry was looked for, except any that an order of spins or orbitals brings, so the crystal may be unstable against one.", "The values with spin–orbit coupling rest on a further run, with no atom moved and the spins started along c. All the others leave it out.", "The hull is built from a list of measured and predicted phases of these elements, in the same method. Most of those were relaxed by a learned potential and then loosely by DFT, which in a few left the potential's cell as it was.", "In our tests the cohesive energies of 22 transition metals missed by 0.4 eV per atom on average, and a compound carries its elements' errors in proportion.", "The states at the Fermi level are averaged over about 0.1 eV.", "Our list of phases has no other structure of this formula, so none was compared.", "r²SCAN puts the magnetic metals Cr, Fe and Co too low in energy beside many of their compounds, so one that has been made can seem unstable, most of all where that element is among its competing phases. In our tests, the formation energies of CoSb, Co₂P, Zr₂Co, HfCo₂, FeGe, FeSi and Cr₃Si lay about 0.1 to 0.2 eV per atom above measured ones, but those of Pt's alloys with Cr or Fe (CrPt₃, FePt, FePt₃ and Fe₃Pt) lay about as far below.", "r²SCAN can give a metal moments that are too large, or that the real one lacks, and can choose the wrong order.", "r²SCAN's large moments on Cr made several metals' volumes over 5% too large in our tests."], "structure": {"cell": {"a": 5.3, "b": 5.217, "c": 7.541}, "sites": [["Sc", "4e", 0, 0.25, 0.627], ["W", "4a", 0, 0, 0], ["Cr", "4c", 0.25, 0.25, 0.25]], "relaxed_in": "r²SCAN", "before_relaxation": {"source": "a calculated one from the Alexandria database", "space_group": "Imma", "cell": {"a": 5.163, "b": 5.331, "c": 7.309}, "sites": [["Sc", "4e", 0, 0.25, 0.6231], ["W", "4a", 0, 0, 0], ["Cr", "4c", 0.25, 0.25, 0.25]]}}, "values": {"formation_energy_eV_per_atom": 0.185, "energy_above_hull_meV_per_atom": 185, "cohesive_energy_eV_per_atom": 4.98, "band_gap_eV": 0.0, "states_at_fermi_level_per_eV_per_atom": 1.0, "unenhanced_sommerfeld_coefficient_mJ_per_K2_per_mol_of_atoms": 2.35, "density_g_per_cm3": 8.95, "volume_Å3_per_atom": 17.37, "magnetic_order": "antiferromagnetic", "kind_of_order_is_decided_in_this_method": true, "net_moment_μB_per_formula_unit": 0.0, "formation_energy_with_spin_orbit_eV_per_atom": 0.193, "band_gap_with_spin_orbit_eV": 0.0, "states_at_fermi_level_with_spin_orbit_per_eV_per_atom": 0.97, "dimensions_of_bonding": 3, "is_polar": false, "nearest_neighbours_Å": {"W–W": 2.61, "W–Cr": 2.65, "Sc–Cr": 3.07}, "neighbours": {"Sc": "6 Cr (4 at 3.07 and 2 at 3.14 Å), 6 W at 3.10 Å and 4 Sc (2 at 3.23 and 2 at 3.24 Å)", "W": "2 W at 2.61 Å, 4 Cr at 2.65 Å and 6 Sc at 3.10 Å [icosahedron]", "Cr": "4 W at 2.65 Å, 2 Cr at 2.65 Å and 6 Sc (4 at 3.07 and 2 at 3.14 Å) [icosahedron]"}, "lowest_mixture_of_other_formulas": [{"formula": "Cr", "share_of_atoms": 0.333}, {"formula": "Sc", "share_of_atoms": 0.333}, {"formula": "W", "share_of_atoms": 0.333}], "energy_above_that_mixture_meV_per_atom": 185}, "notes_on_the_results": {"notes": ["The formation energy is relative to hcp Sc (ferromagnetic in r²SCAN, unlike the real metal; the moments lower that metal by about 40 meV per Sc atom), bcc W and antiferromagnetic bcc Cr."]}, "run_times": {"relaxation_and_ground_state": ["The learned potential PET-OMat, first guess at the structure, which DFT may not use (6 atoms): 10 s on 4 vCPUs (AMD EPYC).", "r²SCAN single point, 7 runs (6 atoms): from 10 s (8×8×8 k-mesh, light settings) to 26 s (8×8×8 k-mesh, spin-polarised, light settings) on 4 vCPUs (Intel Xeon), summing to 2.3 min.", "r²SCAN single point, 22 runs (spin-polarised): from 6 s (12 atoms, 200 k-points, light settings) to 1.8 min (24 atoms, 256 k-points) on 16 vCPUs, summing to 11 min.", "r²SCAN relaxation, 11 runs (spin-polarised): from 13 s (6 atoms, 384 k-points, 5 steps) to 2.2 min (24 atoms, 256 k-points, 6 steps) on 16 vCPUs, summing to 10 min.", "r²SCAN single point, 4 runs (6 atoms, spin-polarised, light settings): from 31 s (400 k-points) to 40 s (8×8×8 k-mesh) on 4 vCPUs (Intel Xeon), summing to 2.4 min.", "r²SCAN single point with band energies (12 atoms, 512 k-points, bands at 205 k-points, spin-polarised): 32 s on 16 vCPUs (AMD EPYC).", "r²SCAN single point with density of states (12 atoms, 96 k-points, 768-point k-mesh for the density of states, spin-polarised): 44 s on 16 vCPUs (Intel Xeon).", "r²SCAN+SOC single point with density of states (12 atoms, 96 k-points, 768-point k-mesh for the density of states): 68 s on 16 vCPUs (Intel Xeon).", "Together these used 6.6 vCPU-hours."]}}